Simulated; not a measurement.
{"material": "amorphous Si₅₉N₃₆C₅ at 2.618 g/cm³", "nominal_atomic_percent": {"C": 5.0, "N": 36.0, "Si": 59.0}, "how_its_cells_were_made": "Learned potentials (NEPs) cooled 6 melts of about 100 atoms (starting temperature 3400 to 4100 K) at 7.4 to 35 K/ps, at the stated density. Of several coolings of each, the amorphous one of lowest energy was annealed by the learned potential PET-MAD. The amorphous ones were 3 from NEP89 and 3 from the NEP fitted to PBEsol. VASP, in r²SCAN+rVV10 without spin, then relaxed each glass's atoms at 0 K. Springs hindered gas molecules from forming while it was hot. The density is an input. So fast a quench leaves far more dangling bonds than a real film has, and the composition may really crystallise or unmix.", "cell": "Number 3 of 6. One cell's values scatter about the glass's.", "atoms_in_the_cell": {"C": 5, "N": 36, "Si": 59}, "structure": {"method": "A learned potential's quench, last relaxed in r²SCAN+rVV10 by our DFT code.", "cubic_cell_side_angstrom": 11.211, "positions_angstrom": {"C": [[1.31, 2.72, 3.87], [7.35, 10.56, 2.37], [8.8, 8.2, 0.97], [7.94, 0.25, 3.46], [1.81, 2.82, 5.13]], "N": [[3.1, 0.2, 8.11], [6.64, 2.78, 2.16], [9.58, 2.71, 3.01], [8.11, 0.38, 6.9], [6.61, 5.29, 3.96], [7.58, 2.83, 4.91], [2.28, 10.24, 3.2], [10.27, 5.32, 1.85], [7.61, 5.41, 1.17], [9.14, 8.96, 3.85], [4.88, 9.78, 4.09], [1.78, 0.57, 0.96], [4.48, 1.1, 10.98], [1.96, 5.23, 2.63], [2.42, 2.41, 10.14], [0.23, 9.52, 1.25], [4.76, 3.04, 4.34], [3.54, 2.97, 1.69], [5.43, 7.22, 5.51], [1.08, 2.32, 7.87], [0.67, 3.11, 1.24], [10.94, 0.22, 3.29], [4.82, 5.72, 1.87], [4.68, 0.69, 2.82], [9.03, 3.06, 0.46], [4.68, 4.1, 10.69], [9.22, 0.07, 0.18], [11.03, 1.82, 10.23], [3.36, 7.54, 3.66], [6.85, 7.56, 2.97], [3.46, 0.7, 5.39], [10.33, 1.83, 5.63], [5.77, 4.43, 6.47], [3.87, 2.71, 7.33], [3.29, 9.17, 6.11], [5.64, 10.93, 6.88]], "Si": [[3.2, 11.05, 0.06], [8.02, 8.76, 2.52], [1.99, 3.48, 2.32], [10.34, 4.9, 6.36], [8.92, 3.02, 6.0], [1.14, 1.9, 0.06], [9.64, 8.77, 9.16], [0.98, 5.44, 9.31], [9.79, 0.12, 6.37], [7.08, 10.4, 6.0], [11.18, 6.73, 5.07], [2.68, 1.89, 8.4], [3.38, 6.17, 2.66], [1.71, 8.28, 6.51], [5.59, 3.12, 7.64], [3.6, 2.43, 5.56], [5.57, 7.57, 10.29], [9.39, 1.65, 10.67], [0.24, 9.76, 7.89], [4.3, 8.37, 4.9], [10.84, 1.86, 3.84], [6.62, 0.91, 7.79], [1.01, 7.93, 1.39], [7.42, 3.69, 0.74], [6.84, 6.74, 8.31], [5.54, 10.38, 2.55], [6.11, 1.09, 10.27], [4.92, 2.38, 2.69], [3.8, 2.7, 11.17], [2.86, 8.75, 2.45], [10.09, 6.51, 9.77], [3.9, 10.8, 6.68], [4.46, 5.72, 0.11], [0.02, 3.1, 9.03], [10.22, 3.58, 1.63], [2.32, 10.24, 9.18], [2.25, 6.68, 10.93], [0.34, 6.14, 2.74], [8.13, 8.48, 7.21], [9.5, 10.64, 4.1], [8.88, 3.03, 8.44], [3.38, 8.07, 9.34], [3.65, 11.06, 3.93], [6.19, 3.91, 4.88], [5.15, 6.08, 6.85], [4.46, 9.2, 0.86], [0.96, 10.81, 2.2], [6.48, 5.95, 2.37], [0.48, 2.87, 6.4], [9.15, 6.31, 0.8], [6.91, 6.89, 4.6], [7.6, 8.7, 10.73], [6.2, 3.49, 9.96], [2.71, 6.48, 7.72], [7.9, 2.12, 3.32], [8.78, 5.38, 8.24], [7.5, 10.89, 0.45], [9.07, 7.75, 5.15], [10.02, 9.59, 0.19]]}}, "density": {"method": "It's an input.", "g_per_cm3": 2.62}, "pressure": {"method": "The static pressure at that density, in r²SCAN+rVV10 by our DFT code.", "known_error": "It was within 1.5 GPa of VASP's in 19 films. It depends on the quench, and isn't a prediction of a deposited film's stress.", "gpa": -5.9}, "thermal_conductivity": {"method": "Calculated by the harmonic theory of Allen and Feldman, in r²SCAN+rVV10 without spin, by our plane-wave PAW DFT code. That relaxed the cell's atoms again at its volume, to 0.003 eV/Å, and found its force constants by perturbation theory, at 500 eV and the k-point (¼, ¼, ¼). They were interpolated to 4×4×4 wavevectors. The long-ranged forces of the Born charges are left out in this cell, where the filled and empty levels at that k-point, which may be a defect's, lie within 0.5 eV, and the levels there are smeared by 0.05 eV. A mode's diffusivity sums its couplings to the others by the heat flux, and we gave that sum's delta function a Gaussian's standard deviation of 1.4 meV, which is four spacings of the lower half of the modes. The modes have Bose–Einstein statistics, and the structure is frozen at every temperature. Anharmonicity, the long free paths of sound waves, any electrons' heat and a film's interfaces are left out.", "known_error": "It failed its check, and can read far too low. For 17 films of silicon nitride, silicon and carbon at room temperature, it gave a median 0.7 of the measured value, and 0.4 to 1.0 for eight in ten. It told them apart no better than one constant does. Hydrogenated silicon came out at a third of the measured value, and a bulk diamond-like carbon at under a tenth. Three carbon films read 0.8 to 1.5 at room temperature, and 0.4 to 0.9 at 100 K.", "cautions": ["Some of these results are doubtful; see the notes after them."], "at_300_k_w_per_m_k": 0.972, "along_x_y_and_z_at_300_k_w_per_m_k": [1.04, 0.98, 0.893], "by_temperature_w_per_m_k": {"100 K": 0.457, "150 K": 0.673, "200 K": 0.815, "250 K": 0.908, "300 K": 0.972, "400 K": 1.05, "500 K": 1.09, "600 K": 1.11}, "notes_on_the_results": {"cautions": ["In this cell, halving or doubling the Gaussian changes the value at 100 K by 16%."]}}, "run_times": ["r²SCAN+rVV10 relaxation, perturbation theory and Allen–Feldman sums in our DFT code (100 atoms): 515 s on 16 vCPUs (AMD EPYC)."]}